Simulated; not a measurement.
{"formula": "GaPSe2S2", "space_group": "P1", "property": "effective masses", "method": {"name": "r²SCAN+rVV10 without spin–orbit coupling or phonons, as the bare bands' conductivity masses, averaged over each edge's carriers at 300 K", "program": "The DFT code and BoltzTraP2 26.3.1", "known_error": "In our tests against HSE06 with spin–orbit coupling, r²SCAN's mean masses were 8% off for the electrons of 12 semiconductors and 13% off for the holes of nine, which were mostly too light."}, "notes": ["A carrier's mass is the harmonic mean over directions.", "The distance to the next band is the least at one k-point, among the states within 0.1 eV of the edge.", "Coordinates of k are in the reciprocal axes of the conventional cell.", "The remaining notes are on the crystal's structure and ground state.", "The gap in r²SCAN+rVV10 is typically 20 to 30% too narrow, by our tests."], "values": {"electron_mass_mₑ": 0.82, "electron_masses_by_direction_mₑ": {"at 16° from the normal to the ab plane": 0.56, "at 9° from a": 1.0, "at 16° from b": 1.1}, "electron_density_of_states_mass_mₑ": 0.85, "effective_density_of_conduction_states_at_300_K_per_cm3": 2e+19, "conduction_bottom_at": "zone-boundary point k = (0, 0, 0.5)", "distance_to_the_next_conduction_band_eV": 0.81, "hole_mass_mₑ": 0.84, "hole_masses_by_direction_mₑ": {"at 24° from [011]": 0.55, "at 9° from [1−11]": 0.8, "at 24° from [111]": 2.0}, "hole_density_of_states_mass_mₑ": 1.0, "effective_density_of_valence_states_at_300_K_per_cm3": 2.5e+19, "valence_top_at": "zone-boundary point k = (0.5, −0.5, 0)", "distance_to_the_next_valence_band_eV": 0.51}, "structure": {"cell": {"a": 5.628, "b": 5.631, "c": 5.941, "alpha": 117, "beta": 117.19, "gamma": 90.33}, "sites": [["Ga", "1a", 0, 0, 0], ["P", "1a", 0.2349, 0.7563, 0.4998], ["Se", "1a", 0.3641, 0.4119, 0.2489], ["Se", "1a", 0.5903, 0.123, 0.7521], ["S", "1a", 0.1395, 0.6455, 0.7394], ["S", "1a", 0.897, 0.8554, 0.2585]], "relaxed_in": "r²SCAN+rVV10", "starting_structure": "a calculated one from the Open Quantum Materials Database"}, "ground_state": {"method": "r²SCAN+rVV10", "program": "dft", "energy_above_hull_meV_per_atom": 2, "magnetic_order": "none"}, "run_times": {"this_property": ["r²SCAN+rVV10 single point with band energies, 5 runs (6 atoms, 4×4×4 k-mesh): from 9 s (bands at 320 k-points) to 16 s (bands at 218 k-points) on 16 vCPUs (AMD EPYC), summing to 57 s.", "BoltzTraP2, band interpolation and Boltzmann transport (6 atoms, 3 bands, 748 irreducible k-points): 30 s on 4 vCPUs (AMD EPYC).", "Together these used 17 vCPU-minutes."]}}